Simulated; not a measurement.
{"formula": "Fe8RhS8", "space_group": "Fmmm", "property": "electric field gradients and quadrupole couplings", "method": {"name": "r²SCAN", "program": "dft", "known_error": "In our tests on 74 crystals, none a known magnet or with a U, 83 quadrupole couplings lay typically 10% from the measured ones, but small ones can be far off, and in four salts with nearly degenerate d orbitals Fe's Mössbauer splittings were mostly 1.6 to 3 times too large."}, "notes": ["The gradients are for atoms at rest. Vzz is the tensor's principal value of largest size. A coupling is the size of eQVzz/h, for the isotope's tabulated quadrupole moment Q (Stone, IAEA, INDC(NDS)-0833, 2021). A site's number counts its element's sites in the structure's order.", "The gradients are those of the magnetic state, whose order, uneven filling of the orbitals or slight distortion can give a site a gradient or an asymmetry that the structure's symmetry forbids. Where it makes a site's atoms differ, the largest is given. An NQR line leaves out the hyperfine field of that order, which would split it.", "The remaining notes are on the crystal's structure and ground state.", "r²SCAN can give a metal moments that are too large, or that the real one lacks, and can choose the wrong order."], "caution": "Some of these results are doubtful; see the notes after them.", "values": {"sites": {"Fe": {"Vzz_1e21_V_per_m2": 2.79, "asymmetry": 0.95}, "Rh": {"Vzz_1e21_V_per_m2": 3.25, "asymmetry": 0.37}, "S1": {"Vzz_1e21_V_per_m2": -0.57, "asymmetry": 0.31, "Vzz_axis": "along c", "isotope": "33S", "quadrupole_coupling_size_MHz": 0.96, "highest_NQR_line_MHz": 0.487}, "S2": {"Vzz_1e21_V_per_m2": 4.08, "asymmetry": 0.53, "Vzz_axis": "along a (towards a neighbouring Rh)", "isotope": "33S", "quadrupole_coupling_size_MHz": 6.84, "highest_NQR_line_MHz": 3.58}, "S3": {"Vzz_1e21_V_per_m2": 4.46, "asymmetry": 0.43, "Vzz_axis": "along b (towards a neighbouring Rh)", "isotope": "33S", "quadrupole_coupling_size_MHz": 7.48, "highest_NQR_line_MHz": 3.85}, "S4": {"Vzz_1e21_V_per_m2": 6.39, "asymmetry": 0.07, "Vzz_axis": "along c (towards a neighbouring Rh)", "isotope": "33S", "quadrupole_coupling_size_MHz": 10.7, "highest_NQR_line_MHz": 5.36}}}, "structure": {"cell": {"a": 10.208, "b": 10.332, "c": 10.651}, "sites": [["Fe", "32p", 0.1231, 0.1208, 0.3722], ["Rh", "4a", 0, 0, 0], ["S", "8f", 0.25, 0.25, 0.25], ["S", "8g", 0.2408, 0, 0], ["S", "8h", 0, 0.245, 0], ["S", "8i", 0, 0, 0.2271]], "relaxed_in": "r²SCAN", "starting_structure": "a guess, made by putting other elements into another crystal's structure, and relaxing or resizing it with learned potentials"}, "ground_state": {"method": "r²SCAN", "program": "dft", "energy_above_hull_meV_per_atom": 24, "magnetic_order": "antiferromagnetic"}, "notes_on_the_results": {"notes": ["By Löwdin's projections, S2's p orbital along the axis of Vzz holds 1.52 electrons, and the two across it 1.60 each on average; S3's p orbital along the axis of Vzz holds 1.52 electrons, and the two across it 1.60 each on average; S4's p orbital along the axis of Vzz holds 1.50 electrons, and the two across it 1.64 each on average. These counts move charge from anions to cations, so they compare only between sites with like neighbours, and to about 0.03 electron. In our tests an imbalance of under 0.2 electron followed the gradient poorly.", "At Fe and Rh, a coarser mesh of k-points may change the gradient by up to a quarter, or by 0.04 × 10²¹ V/m² where it is small.", "Where the asymmetry is near 1, Vzz's sign and axis say little.", "The remaining notes are on the crystal's structure and ground state.", "The crystal's relaxation began in space group Fm-3m with 17 atoms in the primitive cell, and didn't keep that symmetry."]}, "run_times": {"this_property": ["r²SCAN single point with electric field gradients, 2 runs (34 atoms, spin-polarised): 2.5 min (108 k-points) and 3.3 min (192 k-points) on 16 vCPUs (Intel Xeon).", "r²SCAN single point (34 atoms, 150 k-points, spin-polarised): 3.9 min on 16 vCPUs (Intel Xeon).", "Together these used 2.6 vCPU-hours."]}}